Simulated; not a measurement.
{"formula": "Ba2Co4Ge3As", "space_group": "Amm2", "property": "orbital make-up of the electronic states", "method": {"name": "r²SCAN, with Löwdin's projections of the states", "program": "our DFT code", "known_error": "In our tests on 61 crystals, our DFT code and VASP agreed within 0.05 eV on a centre and 1 point on a share nine times in ten, but another choice of orbitals often changes a share by 10 to 60% of itself, and typically moves a centre by 0.1 eV, or by 0.3 for an early metal's d and 0.7 for a metal's p."}, "notes": ["Our DFT code projects the states on free atoms' orbitals, made orthogonal by Löwdin's method, and our own script averages over energy, so counts and shares are approximate.", "A shell's centre is the mean energy of the middle 80% of its filled states, over all its element's atoms, and its marks are the means around their 10% and 90% points. Its count includes its share of the bonds, so a formally empty shell has one too.", "Energies are from the Fermi level, and states are counted down to −12 eV, or −17 for Ba 5p, Ge 4s, Ge 4p, As 4s and As 4p. A shell may have gaps between its marks, so its centre is a mean and needn't be a level. Weight in a distant band can pull a mark far out, and the centre too.", "Densities of states are of both spins, and are converged to about 5%, except beside narrow peaks and in dips. Those at the Fermi level are averaged over about 0.1 eV, so beside a steep edge they take in its tail.", "The rest of the states lies in shells that aren't named, such as most elements' outer s, or in no orbital, as between the atoms. Most metals' empty p shells aren't projected on, so their neighbours' counts and shares take in part of that weight.", "The empty d shell of Ba is projected on for the shares, and not for the counts.", "The d shell of Ba is wide enough to take in part of the neighbours' states, so its weight at the Fermi level can be too high.", "These states are calculated without spin–orbit coupling, which would split Ba 5p.", "The remaining notes are on the crystal's structure and ground state.", "r²SCAN puts the magnetic metals Cr, Fe and Co too low in energy beside many of their compounds, so one that has been made can seem unstable, most of all where that element is among its competing phases.", "r²SCAN can give a metal moments that are too large, or that the real one lacks, and can choose the wrong order."], "structure": {"cell": {"a": 5.71, "b": 5.773, "c": 12.304}, "sites": [["Ba", "2a", 0, 0, 0], ["Ba", "2b", 0.5, 0, 0.5016], ["Co", "8f", 0.2509, 0.247, 0.249], ["Ge", "2a", 0, 0, 0.3457], ["Ge", "2a", 0, 0, 0.655], ["Ge", "2b", 0.5, 0, 0.8432], ["As", "2b", 0.5, 0, 0.1529]], "relaxed_in": "r²SCAN", "starting_structure": "a calculated one, made by putting other elements into a structure from the Materials Project or the Crystallography Open Database and relaxing it with the learned potential PET-OMat"}, "values": {"filled_shells": {"Ba 5p": {"electrons_per_atom": 6.0, "centre_eV": -13.87, "lower_mark_eV": -14.3, "upper_mark_eV": -13.0}, "Co 3d": {"electrons_per_atom": 7.9, "centre_eV": -2.3, "lower_mark_eV": -4.0, "upper_mark_eV": -0.9}, "Ge 4s": {"electrons_per_atom": 1.6, "centre_eV": -8.88, "lower_mark_eV": -9.9, "upper_mark_eV": -4.8}, "Ge 4p": {"electrons_per_atom": 3.4, "centre_eV": -2.9, "lower_mark_eV": -5.3, "upper_mark_eV": -1.0}, "As 4s": {"electrons_per_atom": 1.7, "centre_eV": -11.67, "lower_mark_eV": -12.7, "upper_mark_eV": -7.5}, "As 4p": {"electrons_per_atom": 4.1, "centre_eV": -3.86, "lower_mark_eV": -5.2, "upper_mark_eV": -1.5}}, "states_at_the_fermi_level_per_eV_per_atom": 0.27, "mean_states_per_eV_per_atom_in_ranges_from_the_fermi_level": {"−1.5 to 0 eV": 0.87, "−0.3 to 0 eV": 0.22, "0 to 0.3 eV": 0.54, "0 to 1.5 eV": 0.73}, "shares_at_the_fermi_level_percent": {"Co 3d": 47, "Ge 4p": 23, "Ba 5d": 14, "As 4p": 7, "Ge 4s": 2, "As 4s": 1, "the rest": 7}, "states_at_the_fermi_level_per_eV_per_atom_of_its_element": {"Ba 5d": 0.19, "Co 3d": 0.31, "Ge 4s": 0.019, "Ge 4p": 0.2, "As 4s": 0.017, "As 4p": 0.19}}, "ground_state": {"method": "r²SCAN", "program": "our DFT code", "energy_above_hull_meV_per_atom": 71, "magnetic_order": "antiferromagnetic"}, "notes_on_the_results": {"notes": ["Within 1.5 eV of the Fermi level the density of states, per eV and atom and averaged over about 0.1 eV, is highest (1.59) at −1.20 eV. It stays above half of that from −1.63 to −0.68 eV, which reaches beyond those 1.5 eV. Within 1.5 eV of the Fermi level it is lowest (0.21) at −0.15 eV."]}, "run_times": {"this_property": ["Our DFT code, r²SCAN single point with density of states, 2 runs (20 atoms, 108 k-points, 864-point k-mesh for the density of states, spin-polarised): 8.9 to 11 min each on 16 vCPUs (AMD EPYC).", "Of these, the runs added for the analysis of the shells (methods run: r²SCAN) used 2.4 vCPU-hours.", "Of these, the runs added for the analysis of the Fermi level (methods run: r²SCAN) used 2.9 vCPU-hours.", "A calculation may also rest on runs that weren't added for it."]}}